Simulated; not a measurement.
{"formula": "C12H13NO8", "space_group": "P-1", "property": "band gap", "method": {"name": "HSE06, without phonons or spin–orbit coupling, but for the values that name the coupling", "program": "dft", "known_error": "In our tests on crystals of molecules or rare-gas atoms, HSE06's gap was 2 to 4.6 eV narrower than our G₀W₀'s and 3.8 narrower than one measured band gap, though 0.3 above one edge of absorption."}, "notes": ["HSE06's band edges were sought on its k-mesh, at points where the ground state's bands lie at or near their edges, and where its own levels pointed to a narrower gap. So a place that symmetry doesn't fix is usually taken from those bands, and is only rough.", "Coordinates of k are in the reciprocal axes of the conventional cell."], "values": {"band_gap_eV": 4.32, "gap_type": "indirect, but nearly direct", "valence_top_at": "near k = (0.33, 0.25, −0.5)", "conduction_bottom_at": "zone-boundary point k = (0.5, −0.5, 0)", "least_direct_gap_eV": 4.34, "least_direct_gap_at": "zone-boundary point k = (0.5, −0.5, 0)", "band_gap_with_spin_orbit_eV": 4.32}, "structure": {"cell": {"a": 7.328, "b": 9.518, "c": 9.677, "alpha": 95.26, "beta": 96.89, "gamma": 111.75}, "sites": [["C", "2i", 0.2162, 0.3491, 0.107], ["C", "2i", 0.2388, 0.1626, 0.2633], ["C", "2i", 0.2426, 1.0017, 0.4443], ["C", "2i", 0.239, 0.2021, 0.1289], ["C", "2i", 0.2467, 0.0235, 0.2923], ["C", "2i", 0.2297, 0.621, 0.6944], ["C", "2i", 0.254, 0.1025, 0.0195], ["C", "2i", 0.2627, 0.7654, 0.1885], ["C", "2i", 0.2485, 0.1402, 0.8735], ["C", "2i", 0.2623, 0.9228, 0.1818], ["C", "2i", 0.2696, 0.967, 0.0486], ["C", "2i", 0.2595, 0.5226, 0.574], ["H", "2i", 0.0913, 0.4451, 0.8046], ["H", "2i", 0.0921, 0.6399, 0.6718], ["H", "2i", 0.1795, 0.7842, 0.3925], ["H", "2i", 0.1365, 0.4107, 0.5503], ["H", "2i", 0.2102, 0.6104, 0.9083], ["H", "2i", 0.2298, 0.2392, 0.3498], ["H", "2i", 0.2587, 0.068, 0.6842], ["H", "2i", 0.2819, 0.8906, 0.9641], ["H", "2i", 0.2689, 0.5779, 0.4798], ["H", "2i", 0.3388, 0.5144, 0.8436], ["H", "2i", 0.3523, 0.7325, 0.721], ["H", "2i", 0.3629, 0.5689, 0.1259], ["H", "2i", 0.3966, 0.5034, 0.6011], ["O", "2i", 0.0546, 0.356, 0.0752], ["O", "2i", 0.1775, 0.6873, 0.2787], ["O", "2i", 0.2024, 0.8669, 0.4808], ["O", "2i", 0.2349, 0.2587, 0.8454], ["O", "2i", 0.2554, 0.0333, 0.7805], ["O", "2i", 0.2759, 0.1135, 0.5334], ["O", "2i", 0.3424, 0.7151, 0.0991], ["O", "2i", 0.3864, 0.4689, 0.1363], ["N", "2i", 0.2178, 0.5434, 0.8218]], "relaxed_in": "r²SCAN+rVV10", "starting_structure": "a measured one from the Crystallography Open Database"}, "ground_state": {"method": "r²SCAN+rVV10", "program": "dft", "energy_above_hull_meV_per_atom": 145, "band_gap_eV": 3.31, "magnetic_order": "none"}, "notes_on_the_results": {"notes": ["Spin–orbit coupling doesn't change the gap in r²SCAN on this structure, and so is taken not to change HSE06's."]}, "run_times": {"this_property": ["HSE06 single point with band energies (68 atoms, 12 k-points, bands at 7 k-points): 39 s on 32 vCPUs (Intel Xeon).", "r²SCAN single point, 2 runs (68 atoms): 11 s (18 k-points) and 44 s (72 k-points) on 16 vCPUs (Intel Xeon).", "r²SCAN single point with band energies, 2 runs (68 atoms, 18 k-points): 31 s (bands at 38 k-points) and 66 s (bands at 78 k-points) on 16 vCPUs (Intel Xeon).", "r²SCAN+SOC single point with band energies (68 atoms, 18 k-points, with a search for the band edges over many further k-points): 55 s on 16 vCPUs (Intel Xeon).", "Together these used 76 vCPU-minutes.", "Of these, the runs added for a study of the band edges with spin–orbit coupling (methods run: r²SCAN, r²SCAN+SOC) used 55 vCPU-minutes.", "A calculation may also rest on runs that weren't added for it."]}}